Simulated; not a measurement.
{"formula": "KAg2PSe3S", "space_group": "Cm", "property": "effective masses", "method": {"name": "r²SCAN+rVV10 without spin–orbit coupling or phonons, as the bare bands' conductivity masses, averaged over each edge's carriers at 300 K", "program": "The DFT code and BoltzTraP2 26.3.1"}, "notes": ["A carrier's mass is the harmonic mean over directions.", "The distance to the next band is the least at one k-point, among the states within 0.1 eV of the edge.", "Coordinates of k are in the reciprocal axes of the conventional cell.", "The remaining notes are on the crystal's structure and ground state.", "r²SCAN+rVV10 puts Cu's and Ag's filled d levels too high, so such a compound's gap is typically 0.6 to 1.1 eV too narrow, and can close."], "caution": "Some of these results are doubtful; see the notes after them.", "structure": {"cell": {"a": 8.324, "b": 9.743, "c": 6.325, "beta": 130.02}, "sites": [["K", "2a", 0, 0, 0], ["Ag", "4b", 0.0139, 0.2564, 0.5034], ["P", "2a", 0.5115, 0, 0.0224], ["Se", "2a", 0.177, 0, 0.6419], ["Se", "4b", 0.1549, 0.311, 0.012], ["S", "2a", 0.5505, 0, 0.377]], "relaxed_in": "r²SCAN+rVV10", "starting_structure": "a calculated one from the Open Quantum Materials Database"}, "values": {"electron_mass_mₑ": 0.21, "electron_masses_by_direction_mₑ": {"at 12° from a": 0.28, "across that direction": 0.19}, "electron_density_of_states_mass_mₑ": 0.21, "effective_density_of_conduction_states_at_300_K_per_cm3": 2.4e+18, "conduction_bottom_at": "Γ", "distance_to_the_next_conduction_band_eV": 1.88, "hole_mass_mₑ": 0.49, "hole_masses_by_direction_mₑ": {"at 15° from the normal to the ab plane": 0.44, "along b": 0.45, "at 15° from a": 0.62}, "hole_density_of_states_mass_mₑ": 0.48, "effective_density_of_valence_states_at_300_K_per_cm3": 8.3e+18, "valence_top_at": "zone-boundary point k = (1, 0, −0.5)", "distance_to_the_next_valence_band_eV": 0.96}, "ground_state": {"method": "r²SCAN+rVV10", "program": "dft", "energy_above_hull_meV_per_atom": 6, "magnetic_order": "none"}, "notes_on_the_results": {"notes": ["The gap of these bands, 0.88 eV, is well under HSE06's with spin–orbit coupling, 1.48, so a light band's mass is probably too light."], "on_the_method": {"known_error": "These bands' gap is far from HSE06's, which our tests don't cover, and a light band's mass can then be off by a factor of two or more."}}, "run_times": {"this_property": ["r²SCAN+rVV10 single point with band energies, 5 runs (8 atoms, 5×5×5 k-mesh): from 13 s (bands at 88 k-points) to 30 s (bands at 248 k-points) on 16 vCPUs (Intel Xeon), summing to 1.7 min.", "BoltzTraP2, band interpolation and Boltzmann transport (8 atoms, 2 bands, 569 irreducible k-points): 5 s on 4 vCPUs (AMD EPYC).", "Together these used 28 vCPU-minutes."]}}